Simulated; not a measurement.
{"fragment": "SiCl3OC(CH3)(CHC(CH3)(O))", "formula": "SiC5H7O2Cl3", "face": "NiSi(111)", "about": "Part of a network of reactions for the thermal atomic layer deposition of NiSi on itself. The slab was cut from the crystal at rev-vdW-DF2's lattice (a = 5.156, b = 3.364, c = 5.600 Å), and is 8.2 Å thick, with its lowest 57% of atoms held and Ni and Si outermost. In rev-vdW-DF2 it had the lowest surface energy, by only 1 to 3%, of 39 endings of 9 low-index faces that aren't polar, each in its smallest cell, at chemical potentials midway between those of the film's equilibria with its two neighbouring solids. In rev-vdW-DF2's tests of this slab with Cl, CO and an adatom, a finer k-mesh than the energies' moved an energy of adsorption by up to 0.01 eV (0.8%), a wider cell (where the site was the same) by 0.009 eV (0.7%), and more held layers by 0.03 eV (2.3%), where the percentages are of those energies' mean size.", "method": "Plane-wave PAW DFT. rev-vdW-DF2 made the structures and vibrations, from starts that learned potentials proposed, and r²SCAN+rVV10, optB88-vdW and RPBE are single points on those structures. optB88-vdW is close kin to rev-vdW-DF2, so their agreement shows little, and RPBE has no dispersion, so it binds large fragments too weakly. A star marks what is adsorbed. Each fragment is alone in its cell on a clean face, where a film that grows is crowded and rough. Energies are electronic, with no zero-point energy unless they say so. The slab is Ni56Si64, with its lowest 68 atoms held, in a cell of 1.54 nm² by 27.5 Å, with a dipole correction. Its k-mesh is 2×2 shifted for structures and 3×3 shifted for energies, which are extrapolated from a Gaussian smearing of 0.2 eV. Each energy had a search for lower electronic states. rev-vdW-DF2's also tested for a magnet, and the other methods have spin only where it found one. Free molecules and solids were relaxed in rev-vdW-DF2 too, in cells and meshes of their own, and each method has one cutoff for them and the slab. Atoms count as bonded within 1.22 times the sum of their covalent radii plus 0.1 Å, and hollows of different stacking aren't told apart. Wavenumbers are with the slab held still, so by the reduced mass the stretch of a bond to one of its atoms is too low, by up to about half where that atom is much the lighter.", "search": "The learned potential PET-MAD relaxed 112 starts, which were made by bringing the free molecule down onto the face, so a form that lies behind a barrier isn't among them. It then tried 96 changes to the lowest. Another learned potential relaxed 144 more starts. DFT relaxed 4 of the proposed structures.", "known_errors": ["Against 9 binding energies of H, O and small molecules on Ru, Rh and Ir, derived from measurements, the mean absolute error was 0.33 eV (29% of the mean size) in rev-vdW-DF2, 0.49 (43%) in r²SCAN+rVV10, 0.33 (29%) in optB88-vdW and 0.29 (25%) in RPBE. In rev-vdW-DF2, all of them were too strong. RPBE's error is mostly that of NH₃ and two alkanes, which it binds too weakly or not at all. In rev-vdW-DF2, 7 differences between them of over 0.2 eV (0.61 on average) were 25% off, and 100% had the right sign. So rev-vdW-DF2 missed our pass mark (0.2 eV and 25%, with differences under 50% off and 85% right in sign). Trends between faces are barely tested. No measured case had a halogen, a precursor or a large ligand, or was on Mo or a compound.", "A random 75 early fragments were searched again, about three times as hard and from another seed. In rev-vdW-DF2 that found a state over 0.1 eV lower (3% of a mean formation energy) in 6 of them, by at most 0.8 eV. The larger ones among them had had about 50 to 65 starts on PET-MAD, where later ones have 112."], "adsorption_energy_eV": {"reaction": "SiCl3OC(CH3)(CHC(CH3)(O))(g) → SiCl3OC(CH3)(CHC(CH3)(O))*", "rev-vdW-DF2": -2.12, "r²SCAN+rVV10": -2.36, "optB88-vdW": -2.31, "RPBE": -0.33, "range": "2.03 eV, 114% of their mean size (0.24 eV without RPBE)", "signs": "agree"}, "formation_energy_eV": {"reaction": "5 CH4(g) + 2 H2O(g) + SiH4(g) + 3 HCl(g) → SiCl3OC(CH3)(CHC(CH3)(O))* + 12 H2(g)", "rev-vdW-DF2": 0.39, "r²SCAN+rVV10": 0.67, "optB88-vdW": -0.03, "RPBE": 3.71, "range": "3.74 eV, 312% of their mean size (0.70 eV without RPBE)", "signs": "too near zero to tell"}, "desorption": {"about": "Whole, by detailed balance with an ideal gas, assuming that every collision sticks with no barrier, on 15 sites a nm². It may react sooner. The adsorbate's atoms vibrate harmonically on a rigid slab, with imaginary modes and those under 50 cm⁻¹ raised to that, which understates the entropy of what is loosely bound.", "°C": [200, 300, 400], "rev-vdW-DF2_zero_point_change_on_adsorbing_eV": -0.0, "free_energy_of_adsorption_at_10_Pa_eV": {"rev-vdW-DF2": [-0.6, -0.29, 0.02], "r²SCAN+rVV10": [-0.84, -0.53, -0.22], "optB88-vdW": [-0.79, -0.48, -0.17]}, "log10_rate_constant_per_s": {"rev-vdW-DF2": [-2.6, 1.2, 3.8], "r²SCAN+rVV10": [-5.2, -1.0, 2.0], "optB88-vdW": [-4.7, -0.5, 2.4], "range": [2.6, 2.2, 1.8]}, "unbound_at_this_structure_or_too_weakly_bound_for_a_rate_in": ["RPBE"]}, "in_rev-vdW-DF2": {"bonded": "O to 1 Si; C to 1 Si", "bonds_to_the_slab_Å": {"O6–Si(s)": [1.69], "C9–Si(s)": [2.01]}, "own_bonds_Å": {"C1–C5": 1.49, "C5–O6": 1.37, "C5–C7": 1.36, "C7–C9": 1.5, "C9–C10": 1.53, "C9–O14": 1.46, "O14–Si15": 1.62, "Si15–Cl16": 2.05, "Si15–Cl17": 2.05, "Si15–Cl18": 2.04}, "bader_charge_e": -1.39, "bader_charges_e": {"C1": 0.03, "C5": 0.52, "O6": -1.37, "C7": -0.06, "C9": -0.07, "C10": 0.02, "O14": -1.37, "Si15": 2.97, "Cl16": -0.74, "Cl17": -0.73, "Cl18": -0.74}, "work_function_eV": {"clean": 4.92, "with_it": 4.65}, "largest_move_of_a_slab_atom_Å": 0.25, "wavenumbers_cm-1": "17 28 34 68 79 83 95 133 141 151 169 181 204 225 247 256 269 289 331 380 395 428 501 524 569 575 585 621 724 759 874 939 991 1005 1006 1025 1061 1144 1162 1295 1347 1357 1403 1413 1416 1428 1583 2920 2935 2969 3007 3026 3038 3075", "poses_and_their_eV_above_it_on_the_structures_mesh": [["O to 1 Si; C to 1 Si", 0.0], ["C to 1 Si; O to 1 Si", 0.15], ["C to 1 Si (×3); O to 1 Si", 0.31]], "structure_Å": "C1 0.00 0.00 2.95; H2 -0.07 1.03 3.31; H3 -0.87 -0.21 2.31; H4 -0.06 -0.69 3.81; C5 1.28 -0.24 2.22; O6 1.36 -1.49 1.66; C7 2.30 0.65 2.21; H8 2.09 1.62 2.68; C9 3.73 0.41 1.84; C10 4.32 -0.77 2.61; H11 4.19 -0.63 3.69; H12 5.40 -0.88 2.39; H13 3.82 -1.71 2.31; O14 4.54 1.59 2.12; Si15 4.76 2.60 3.37; Cl16 3.33 4.07 3.42; Cl17 4.75 1.67 5.19; Cl18 6.58 3.46 3.06; Si(s) 1.50 -1.98 0.04; Si(s) 4.00 0.07 -0.13"}, "run_times": ["a search for a fragment's poses with the learned potential PET-MAD (138 atoms): 1,641 s on 16 vCPUs (AMD EPYC).", "relaxations with a learned potential, and not DFT (138 atoms): 43 s on one shared H100.", "rev-vdW-DF2 relaxation of a slab, 5 runs (120 to 138 atoms): 55 to 526 s each on 16 vCPUs (AMD EPYC).", "rev-vdW-DF2 single point on a slab, with a search for lower electronic states, 3 runs (120 to 138 atoms): 36 to 894 s each on 16 vCPUs (AMD EPYC).", "r²SCAN+rVV10 single point on a slab, with a search for lower electronic states, 2 runs (120 to 138 atoms): 214 to 344 s each on 16 vCPUs (AMD EPYC).", "optB88-vdW single point on a slab, with a search for lower electronic states, 2 runs (120 to 138 atoms): 69 to 173 s each on 16 vCPUs (AMD EPYC, Intel Xeon).", "RPBE single point on a slab, with a search for lower electronic states, 2 runs (120 to 138 atoms): 54 to 91 s each on 16 vCPUs (AMD EPYC, Intel Xeon).", "rev-vdW-DF2 force constants of an adsorbate by finite differences in the DFT code, 3 runs (138 atoms): 1,076 to 1,449 s each on 16 vCPUs (AMD EPYC)."]}